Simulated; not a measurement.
{"formula": "K2W3O9(TeO3)", "space_group": "P2_1/c", "property": "effective masses", "method": {"name": "r²SCAN without spin–orbit coupling or phonons, as the bare bands' conductivity masses, averaged over each edge's carriers at 300 K", "program": "The DFT code and BoltzTraP2 26.3.1", "known_error": "We have no test on bands as narrow as its holes', whose masses depend strongly on the functional, and whose real carriers often hop as small polarons, while in our tests the electrons' masses of 12 semiconductors were 8% off HSE06's."}, "notes": ["A carrier's mass is the harmonic mean over directions.", "The distance to the next band is the least at one k-point, among the states within 0.1 eV of the edge.", "Spin–orbit coupling on its heavy atoms can change the masses markedly.", "Values are capped at 50 mₑ. A heavier mass is only rough, and the interpolation's noise can make it far too light.", "The remaining notes are on the crystal's structure and ground state.", "The gap in r²SCAN is typically 20 to 30% too narrow, by our tests.", "With spin–orbit coupling a gap in r²SCAN is usually too narrow, so it needn't be nearer the real one than the gap without."], "caution": "The crystal's structure or ground state is in some doubt; see the notes after the results.", "structure": {"cell": {"a": 7.306, "b": 11.76, "c": 14.555, "beta": 119.47}, "sites": [["K", "4e", 0.1251, 0.0627, 0.3805], ["K", "4e", 0.1674, 0.0454, 0.9181], ["W", "4e", 0.1693, 0.2489, 0.6605], ["W", "4e", 0.2998, 0.7415, 0.3183], ["W", "4e", 0.35, 0.7021, 0.0778], ["Te", "4e", 0.448, 0.5066, 0.6986], ["O", "4e", 0.0377, 0.7325, 0.9755], ["O", "4e", 0.0492, 0.6882, 0.3036], ["O", "4e", 0.1631, 0.1161, 0.7147], ["O", "4e", 0.1944, 0.0794, 0.1329], ["O", "4e", 0.2296, 0.6158, 0.7854], ["O", "4e", 0.2544, 0.6951, 0.186], ["O", "4e", 0.3068, 0.5574, 0.0522], ["O", "4e", 0.3395, 0.6202, 0.5962], ["O", "4e", 0.3786, 0.1973, 0.3142], ["O", "4e", 0.3998, 0.2231, 0.6457], ["O", "4e", 0.4071, 0.7378, 0.9702], ["O", "4e", 0.4308, 0.5771, 0.3695]], "relaxed_in": "r²SCAN", "starting_structure": "a measured one from the Crystallography Open Database"}, "values": {"electron_mass_mₑ": 2.6, "electron_masses_by_direction_mₑ": {"at 7° from c": 1.1, "at 7° from the normal to the bc plane": 3.7, "along b": "over 50"}, "electron_density_of_states_mass_mₑ": 3.8, "effective_density_of_conduction_states_at_300_K_per_cm3": 1.9e+20, "conduction_bottom_at": "Γ", "distance_to_the_next_conduction_band_eV": 0.0, "hole_mass_mₑ": 7.5, "hole_masses_by_direction_mₑ": {"at 3° from the normal to the ab plane": 5.0, "along b": 7.8, "at 3° from a": 14}, "hole_density_of_states_mass_mₑ": 7.4, "effective_density_of_valence_states_at_300_K_per_cm3": 5e+20, "valence_top_at": "Γ", "distance_to_the_next_valence_band_eV": 0.0}, "ground_state": {"method": "r²SCAN", "program": "dft", "energy_above_hull_meV_per_atom": 0, "magnetic_order": "none"}, "notes_on_the_results": {"notes": ["Electrons, whose edge lies at Γ: 1.14 mₑ at 7° from c, 3.73 at 7° from the normal to the bc plane and 140 along b, with a harmonic mean of 2.61. Their density-of-states mass, with all bands and valleys, is 3.83 mₑ. At the edge's own wavevector, the next band lies 0.02 eV higher. Among the states within 0.1 eV of the edge, that vertical distance falls to zero.", "The remaining notes are on the crystal's structure and ground state.", "The ground state's band edges weren't searched for again with spin–orbit coupling, so its gap with that may be too wide."]}, "run_times": {"this_property": ["r²SCAN single point with band energies, 7 runs (72 atoms, 8 k-points): from 22 s (bands at 1 k-point) to 12 min (bands at 320 k-points) on 16 vCPUs, summing to 30 min.", "BoltzTraP2, band interpolation and Boltzmann transport (72 atoms, 16 bands, 428 irreducible k-points): 11 s on 4 vCPUs (AMD EPYC).", "Together these used 7.9 vCPU-hours."]}}